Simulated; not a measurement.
{"material": "amorphous Ge₄₁As₂₀Sb₈Te₃₁", "nominal_atomic_percent": {"As": 20.0, "Ge": 41.0, "Sb": 8.0, "Te": 31.0}, "how_its_cells_were_made": "A learned potential (a NEP) cooled 6 melts of about 100 atoms (starting temperature 1200 K) at 0.7 K/ps, under 0.3 GPa, and another, PET-MAD, annealed them. VASP, in r²SCAN+rVV10 without spin, then relaxed each glass's atoms and volume at 0 K. The melts were cooled under a load, which was chosen to bring six trial glasses near their measured densities. So fast a quench leaves more disorder than a real glass has, and the composition may really crystallise or unmix.", "cell": "Number 6 of 6. One cell's values scatter about the glass's.", "atoms_in_the_cell": {"As": 20, "Ge": 41, "Sb": 8, "Te": 31}, "structure": {"method": "A learned potential's quench, last relaxed in r²SCAN+rVV10 by our DFT code.", "cubic_cell_side_angstrom": 14.151, "positions_angstrom": {"As": [[9.19, 8.26, 9.83], [12.12, 9.02, 5.95], [5.49, 6.4, 5.57], [11.29, 14.01, 0.19], [10.54, 5.91, 13.26], [6.86, 7.65, 13.22], [0.14, 4.78, 12.28], [6.55, 5.65, 8.75], [10.8, 7.96, 2.87], [0.99, 12.98, 3.5], [13.12, 12.79, 1.34], [0.33, 1.48, 6.3], [3.53, 5.78, 0.58], [7.83, 6.87, 4.96], [0.2, 7.0, 1.87], [10.38, 6.8, 8.2], [13.98, 1.33, 11.02], [6.81, 8.07, 9.04], [9.74, 3.24, 10.38], [0.72, 14.04, 0.14]], "Ge": [[12.95, 8.97, 2.22], [5.03, 5.97, 12.8], [1.8, 11.78, 9.98], [12.76, 3.14, 6.57], [13.29, 4.42, 8.56], [6.34, 11.79, 1.57], [7.86, 4.79, 10.65], [12.56, 2.43, 2.78], [4.26, 8.21, 7.04], [10.33, 3.46, 12.78], [2.21, 3.74, 14.06], [13.47, 0.54, 4.29], [3.02, 2.1, 3.22], [4.21, 2.31, 7.27], [8.68, 6.76, 11.82], [13.55, 7.03, 5.47], [7.9, 9.36, 5.25], [6.52, 1.36, 0.71], [4.41, 10.18, 3.35], [1.52, 6.67, 3.99], [12.74, 10.57, 0.35], [1.88, 13.1, 12.19], [8.98, 8.79, 1.35], [5.76, 13.02, 11.43], [8.92, 13.49, 8.47], [5.56, 0.28, 7.82], [4.15, 6.22, 3.35], [6.18, 8.93, 11.27], [13.1, 1.58, 0.47], [0.27, 6.4, 7.68], [7.45, 11.42, 8.37], [8.41, 5.8, 7.14], [8.8, 2.61, 0.68], [12.76, 2.84, 12.59], [2.67, 1.46, 5.57], [4.09, 1.93, 14.1], [11.43, 10.19, 11.1], [11.25, 5.07, 9.7], [5.69, 3.86, 5.85], [0.68, 3.49, 10.19], [12.51, 0.2, 9.38]], "Sb": [[10.82, 1.25, 7.5], [3.13, 14.05, 1.59], [11.3, 5.55, 1.86], [3.84, 11.69, 13.59], [1.74, 7.64, 13.91], [12.4, 6.64, 11.53], [12.86, 10.12, 8.37], [3.29, 3.91, 9.48]], "Te": [[13.95, 10.18, 12.24], [7.49, 13.84, 6.13], [8.61, 10.88, 3.12], [1.14, 3.75, 2.48], [8.57, 4.8, 2.11], [2.54, 5.25, 7.05], [8.25, 3.3, 6.3], [9.51, 10.22, 7.14], [7.75, 10.98, 11.1], [7.57, 13.41, 13.69], [5.96, 14.13, 2.94], [4.27, 12.25, 8.83], [11.79, 5.12, 5.02], [10.1, 0.91, 2.34], [3.54, 0.98, 11.67], [0.97, 8.6, 8.96], [11.01, 12.95, 10.99], [3.69, 9.57, 11.54], [2.22, 10.11, 1.19], [5.69, 8.08, 2.29], [7.13, 0.81, 9.93], [13.31, 10.69, 4.24], [10.24, 10.54, 13.8], [6.15, 3.68, 12.29], [5.64, 10.4, 5.98], [5.27, 3.66, 3.15], [0.02, 12.71, 8.05], [3.36, 6.52, 10.82], [11.4, 13.45, 5.52], [2.8, 12.98, 5.42], [2.49, 9.03, 4.99]]}}, "density": {"method": "The volume that VASP's r²SCAN+rVV10 gave after the learned potential's quench.", "known_error": "It was about 4% under the measured density in 32 chalcogenide glasses and films.", "g_per_cm3": 5.51}, "thermal_conductivity": {"method": "Calculated by the harmonic theory of Allen and Feldman, in r²SCAN+rVV10 without spin, by our plane-wave PAW DFT code. That relaxed the cell's atoms again at its volume, to 0.003 eV/Å, and found its force constants by perturbation theory, at 300 eV and Γ. They were interpolated to 4×4×4 wavevectors. The long-ranged forces of the Born charges are left out in this cell, where the filled and empty levels at that k-point, which may be a defect's, lie within 0.5 eV, and the levels there are smeared by 0.05 eV. A mode's diffusivity sums its couplings to the others by the heat flux, and we gave that sum's delta function a Gaussian's standard deviation of 0.39 meV, which is four spacings of the lower half of the modes. The modes have Bose–Einstein statistics, and the structure is frozen at every temperature. Anharmonicity, the long free paths of sound waves, any electrons' heat and a film's interfaces are left out.", "known_error": "It usually reads low, and it failed its check on changes. For about 35 chalcogenide glasses and films at room temperature, it gave a median of about 0.75 of the measured value, and 0.6 to 1.15 for eight in ten. Most bulk selenides read about 0.7, as did Ge₂Sb₂Te₅, the best-measured film, while one laboratory's films and two Te-rich glasses mostly read high. It followed the changes among bulk Ge–Ga–Se glasses, but among like tellurides it did worse than assuming none. Other temperatures are unchecked, and many such glasses soften or crystallise below 600 K.", "at_300_k_w_per_m_k": 0.179, "along_x_y_and_z_at_300_k_w_per_m_k": [0.176, 0.176, 0.185], "by_temperature_w_per_m_k": {"100 K": 0.163, "150 K": 0.172, "200 K": 0.176, "250 K": 0.178, "300 K": 0.179, "400 K": 0.18, "500 K": 0.18, "600 K": 0.181}}, "run_times": ["r²SCAN+rVV10 relaxation, perturbation theory and Allen–Feldman sums in our DFT code (100 atoms): 842 s on 16 vCPUs (AMD EPYC)."]}